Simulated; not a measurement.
{"reaction": "Zr(NiPr2)4 → Zr(NHiPr)(NiPr2)3 + propene", "what": "Loss of an alkene from NiPr2 in tetrakis(diisopropylamido)zirconium, in the gas", "ligands": {"NiPr2": "diisopropylamido", "NHiPr": "isopropylamido"}, "about": "Each species is calculated as one uncharged molecule in vacuum, in its lowest form found, whatever its form in a real solid, liquid or vapour. Molecules are chosen to fill series, and some have never been made.", "series": ["Loss of an alkene from NiPr2 in M(NiPr2)4, in the gas", "Loss of an alkene from X in ZrX4, in the gas", "Loss of an alkene from NiPr2 in Zr(NiPr2)Z3, in the gas"], "method": {"program": "The DFT code, in Gaussian basis sets, with all electrons and scalar relativity (X2C).", "structures": "Shapes, conformers and spins were searched with the learned potential OrbMol-v2. The lowest few of each spin were then relaxed in PBE0-D3(BJ), which also gave the harmonic vibrations. That used x2c-TZVPPall on C and H, and the energies' basis on other atoms.", "energies": "Single points on those structures, each with a search for lower electronic states, in x2c-TZVPPall (quadruple zeta from K on) with added diffuse functions, and with no counterpoise correction. Open shells are unrestricted, and so is a singlet where that lowers it. Each species has the spin that is lowest in ωB97M-V, which is the main method. ωB97M(2) is a double hybrid.", "thermal_terms": "An ideal gas at 1 bar, of rigid rotors with PBE0-D3(BJ)'s unscaled harmonic vibrations. The entropy of modes under about 100 cm⁻¹ is damped by Grimme's formula. Only one conformer counts, so entropies and free energies of floppy molecules are rough. All the methods share these terms, and the spin–orbit shift.", "charges_and_bond_orders": "Intrinsic charges and spin populations come from the DFT code's own form of intrinsic atomic orbitals, and bond orders are Wiberg–Mayer indices in similar orbitals.", "spin_orbit_coupling": "Its shift is that of self-consistent two-component PBE0, in a triple-zeta basis with spin–orbit core potentials on heavy atoms. A light degenerate radical has its first-order lowering instead, and a free F, Cl or Br atom has its hydride's shift plus that lowering (an atom's from the DFT code's built-in PBE atom)."}, "check_against_measurements": "This kind of step is unchecked, as the check had no such case. On 16 measured enthalpies of reductive elimination (of H2, CH4, SiH4 or a halogen, mostly from groups 13 and 14), ωB97M-V is off by a mean of 11 kJ/mol (3.7%), and passes the marks that were set beforehand.", "check_of_the_search": "Of 139 random reactions that were searched again, with 2.5 times the effort and other random starts, 0 of 263 species and 2 of 32 saddles came out over 4 kJ/mol lower. The largest fall in a barrier was 41 kJ/mol (13%). The reaction enthalpies moved by a mean of 0.1 kJ/mol (0.04%). That leaves out 1 whose repeat hadn't ended.", "products_less_reactants": {"enthalpy_at_298_K_kJ_per_mol": {"ωB97M-V": 32.4, "PBE0-D3(BJ)": 36.3, "r²SCAN-D4": 21.7, "ωB97M(2)": 32.0}, "agreement": "The 4 values agree on its sign. They span 15 kJ/mol, or 45% of ωB97M-V's.", "its_parts_kJ_per_mol": {"ωB97M-V electronic energy": 46.5, "spin–orbit shift": 0.0, "PBE0-D3(BJ) zero-point energy": -18.7, "heating to 298 K": 4.6}, "PBE0-D3(BJ)_entropy_at_298_K_J_per_mol_K": 213, "ωB97M-V_Gibbs_energy_at_1_bar_kJ_per_mol": {"298 K": -31, "500 K": -73, "700 K": -114}, "D3(BJ)_dispersion's_part_of_PBE0's_value_kJ_per_mol": 43.4}, "barrier": {"path": "One step, in the reactant's spin, in which a hydrogen moves from the alkyl group's second carbon to the ligand's donor atom, whose bond to that group breaks. No other mechanism was searched, and one may be faster.", "search": "It's the lowest found in 48 tries with the learned potential OrbMol-v2, refined in PBE0-D3(BJ). Only the potential's own saddle, which lies close by, was followed downhill to both sides.", "check_against_measurements": "This kind of step is unchecked, as the check had no such case. A check on 9 measured activation energies (of β-hydride elimination from alkyls of B, Al and Ga, and of the decay of SiH4, Si2H6 and GeH4) missed its marks, as only 5 gave a saddle in PBE0. With ωB97M-V added for such saddles, 9 of the same cases give one, and ωB97M-V is off by a mean of 10 kJ/mol (6.3%), and most on Si2H6, whose saddle lies under its products. Its changes between like molecules are 83% off, and too few are clear for a verdict.", "from_the_separate_reactants_to_the_saddle_without_tunnelling": {"enthalpy_at_298_K_kJ_per_mol": {"ωB97M-V": 269.9, "PBE0-D3(BJ)": 260.4, "r²SCAN-D4": 257.3, "ωB97M(2)": 271.7}, "agreement": "The 4 values agree on its sign. They span 14 kJ/mol, or 5% of ωB97M-V's.", "its_parts_kJ_per_mol": {"ωB97M-V electronic energy": 285.9, "spin–orbit shift": 0.0, "PBE0-D3(BJ) zero-point energy": -15.1, "heating to 298 K": -0.9}, "PBE0-D3(BJ)_entropy_at_298_K_J_per_mol_K": -8, "ωB97M-V_Gibbs_energy_at_1_bar_kJ_per_mol": {"298 K": 272, "500 K": 273, "700 K": 274}, "D3(BJ)_dispersion's_part_of_PBE0's_value_kJ_per_mol": -2.8}, "saddle_in_PBE0-D3(BJ)": {"imaginary_wavenumber_cm⁻¹": 963, "breaking": [{"bond": "C–H", "length_Å": 1.671, "order": 0.28}, {"bond": "N–C", "length_Å": 1.558, "order": 0.87}], "forming": [{"bond": "N–H", "length_Å": 1.148, "order": 0.57}], "moving_hydrogen's_intrinsic_charge_e": 0.28, "centre's_intrinsic_charge_e": 1.37, "atoms_Å": "Zr 0.000 0.000 0.000; C -1.757 1.692 3.165; C -1.810 1.482 1.654; C -3.091 2.108 1.108; N -1.597 0.083 1.256; C -2.644 -0.838 1.691; C -2.219 -1.708 2.867; C -3.139 -1.683 0.528; H -1.827 2.756 3.401; H -0.845 1.300 3.610; H -2.608 1.198 3.640; H -0.970 2.056 1.218; H -3.969 1.715 1.625; H -3.074 3.186 1.287; H -3.215 1.926 0.036; H -3.493 -0.236 2.030; H -1.448 -2.417 2.569; H -3.069 -2.282 3.245; H -1.824 -1.104 3.685; H -3.923 -2.372 0.851; H -2.320 -2.276 0.114; H -3.537 -1.045 -0.261; C -0.173 3.459 -1.433; C -0.361 2.325 -2.426; C 0.904 2.063 -3.223; N -0.874 1.149 -1.699; C -1.847 0.260 -2.530; C -1.435 -0.011 -3.963; C -3.140 0.998 -2.306; H 0.516 3.167 -0.637; H 0.234 4.343 -1.927; H -1.127 3.727 -0.977; H -1.157 2.630 -3.117; H 0.791 1.231 -3.914; H 1.161 2.948 -3.810; H 1.748 1.851 -2.568; H -1.872 -0.696 -1.989; H -2.176 -0.683 -4.397; H -0.453 -0.477 -4.082; H -1.453 0.907 -4.552; H -1.891 1.541 -1.339; H -3.974 0.352 -2.024; H -3.433 1.598 -3.173; C 1.598 2.889 2.262; C 2.139 1.481 2.043; C 1.842 0.573 3.228; N 1.687 0.897 0.782; C 2.746 0.763 -0.221; C 3.817 -0.261 0.145; C 3.405 2.090 -0.592; H 2.039 3.334 3.158; H 1.834 3.531 1.413; H 0.517 2.886 2.393; H 3.229 1.577 1.997; H 0.795 0.265 3.230; H 2.052 1.080 4.172; H 2.447 -0.332 3.184; H 2.263 0.390 -1.145; H 3.385 -1.253 0.258; H 4.309 0.009 1.082; H 4.587 -0.308 -0.628; H 4.006 2.467 0.237; H 4.073 1.959 -1.446; H 2.667 2.849 -0.846; C 2.004 -2.321 -2.383; C 0.598 -2.044 -1.855; C -0.397 -2.990 -2.526; N 0.502 -1.957 -0.402; C 0.959 -3.098 0.375; C 1.375 -2.653 1.766; C -0.070 -4.221 0.493; H 2.739 -1.645 -1.947; H 2.026 -2.199 -3.468; H 2.314 -3.345 -2.167; H 0.344 -1.032 -2.232; H -0.079 -4.028 -2.414; H -0.457 -2.784 -3.596; H -1.395 -2.888 -2.101; H 1.851 -3.521 -0.108; H 0.554 -2.143 2.274; H 1.656 -3.513 2.378; H 2.217 -1.967 1.730; H -0.964 -3.869 1.010; H -0.378 -4.610 -0.475; H 0.347 -5.050 1.070"}}, "rates": {"method": "Transition-state theory for this one path, with no tunnelling or recrossing. It's capped where the step or its reverse would outrun the collisions of hard spheres 5 Å across. It's the forward rate alone, in the high-pressure limit, so a small molecule at a reactor's pressure can be far slower, and a surface far faster. The rates aren't checked against measurements, and an error of 10 kJ/mol changes one 8-fold at 300 °C. The methods share their entropies, whose error can be tenfold too, and isn't in the spread.", "200 °C": {"log10_of_the_rate_per_s": {"ωB97M-V": -17.2, "PBE0-D3(BJ)": -16.1, "r²SCAN-D4": -15.8, "ωB97M(2)": -17.4}, "spread_across_methods_in_powers_of_ten": 1.6, "in_ωB97M-V": {"set_by": "the saddle", "ΔH_kJ_per_mol": 270, "log10_of_the_prefactor_of_exp(−ΔH/RT)_per_s": 12.6}}, "300 °C": {"log10_of_the_rate_per_s": {"ωB97M-V": -11.9, "PBE0-D3(BJ)": -11.0, "r²SCAN-D4": -10.7, "ωB97M(2)": -12.0}, "spread_across_methods_in_powers_of_ten": 1.3, "in_ωB97M-V": {"set_by": "the saddle", "ΔH_kJ_per_mol": 270, "log10_of_the_prefactor_of_exp(−ΔH/RT)_per_s": 12.7}}, "400 °C": {"log10_of_the_rate_per_s": {"ωB97M-V": -8.1, "PBE0-D3(BJ)": -7.4, "r²SCAN-D4": -7.2, "ωB97M(2)": -8.3}, "spread_across_methods_in_powers_of_ten": 1.1, "in_ωB97M-V": {"set_by": "the saddle", "ΔH_kJ_per_mol": 269, "log10_of_the_prefactor_of_exp(−ΔH/RT)_per_s": 12.8}}}, "species": [{"species": "Zr(NiPr2)4", "name": "tetrakis(diisopropylamido)zirconium", "formula": "C24H56N4Zr", "spin": "singlet", "starts_relaxed": {"by the learned potential": 104, "by DFT, until clearly higher": 1}, "in_PBE0-D3(BJ)": {"bonds_to_the_centre": [{"ligand": "NiPr2", "count": 3, "distances_Å": {"Zr–N": 2.074}, "bond_order": 0.91, "relaxed_force_constant_N_per_m": 246, "ligand's_intrinsic_charge_e": -0.33}, {"ligand": "NiPr2", "count": 1, "distances_Å": {"Zr–N": 2.088}, "bond_order": 0.91, "relaxed_force_constant_N_per_m": 245, "ligand's_intrinsic_charge_e": -0.36}], "angles_degrees": {"N–Zr–N": [106, 107, 108, 109, 117]}, "centre's_charge_e": {"intrinsic": 1.36, "Bader": 2.4}, "dipole_moment_D": 0.54, "highest_filled_level_eV": -5.45, "orbital_gap_eV": 5.14, "zero_point_energy_kJ_per_mol": 2048.7, "entropy_at_298_K_J_per_mol_K": 947, "strongest_harmonic_infrared_bands_[cm⁻¹,km/mol]": [[1209, 171], [1218, 180], [1227, 140], [3053, 296], [3122, 264]], "atoms_Å": "Zr 0.000 0.000 0.000; C -1.804 1.319 3.372; C -1.708 1.290 1.848; C -2.805 2.179 1.264; N -1.641 -0.048 1.268; C -2.761 -0.924 1.582; C -2.498 -1.856 2.766; C -3.174 -1.753 0.376; H -1.669 2.336 3.745; H -1.060 0.679 3.843; H -2.791 0.979 3.694; H -0.752 1.787 1.591; H -3.794 1.752 1.443; H -2.786 3.167 1.730; H -2.673 2.303 0.192; H -3.622 -0.299 1.853; H -1.766 -2.620 2.500; H -3.419 -2.369 3.056; H -2.123 -1.317 3.633; H -3.958 -2.465 0.645; H -2.319 -2.320 0.000; H -3.549 -1.123 -0.429; C -0.142 3.349 -1.313; C -0.338 2.255 -2.352; C 0.865 2.177 -3.289; N -0.645 0.978 -1.721; C -1.728 0.230 -2.363; C -1.494 -0.064 -3.845; C -3.103 0.870 -2.195; H 0.639 3.066 -0.606; H 0.145 4.293 -1.782; H -1.059 3.514 -0.746; H -1.198 2.554 -2.965; H 0.709 1.437 -4.073; H 1.052 3.143 -3.767; H 1.763 1.895 -2.741; H -1.774 -0.746 -1.858; H -2.264 -0.743 -4.217; H -0.522 -0.521 -4.025; H -1.551 0.852 -4.436; H -3.365 0.962 -1.144; H -3.870 0.267 -2.688; H -3.133 1.866 -2.644; C 1.718 3.045 2.048; C 2.199 1.602 1.924; C 1.871 0.811 3.182; N 1.716 0.941 0.714; C 2.761 0.720 -0.292; C 3.790 -0.330 0.122; C 3.476 1.998 -0.728; H 2.169 3.526 2.919; H 1.984 3.624 1.164; H 0.634 3.098 2.167; H 3.293 1.651 1.872; H 0.808 0.575 3.225; H 2.128 1.378 4.079; H 2.419 -0.131 3.207; H 2.258 0.326 -1.192; H 3.316 -1.296 0.286; H 4.301 -0.035 1.042; H 4.553 -0.451 -0.651; H 4.106 2.388 0.074; H 4.126 1.796 -1.582; H 2.771 2.777 -1.012; C 2.059 -2.698 -2.377; C 0.665 -2.224 -1.979; C -0.392 -3.148 -2.589; N 0.514 -1.948 -0.548; C 0.979 -2.976 0.373; C 1.127 -2.393 1.769; C 0.094 -4.220 0.439; H 2.831 -2.038 -1.978; H 2.149 -2.708 -3.466; H 2.261 -3.712 -2.026; H 0.533 -1.252 -2.466; H -0.186 -4.199 -2.387; H -0.412 -3.026 -3.674; H -1.387 -2.919 -2.204; H 1.981 -3.310 0.066; H 0.181 -1.984 2.131; H 1.443 -3.159 2.479; H 1.865 -1.593 1.783; H -0.932 -3.949 0.697; H 0.071 -4.764 -0.502; H 0.468 -4.903 1.206"}}, {"species": "Zr(NHiPr)(NiPr2)3", "name": "tris(diisopropylamido)(isopropylamido)zirconium", "formula": "C21H50N4Zr", "spin": "singlet", "starts_relaxed": {"by the learned potential": 104, "by DFT, until clearly higher": 2}, "in_PBE0-D3(BJ)": {"bonds_to_the_centre": [{"ligand": "NHiPr", "count": 1, "distances_Å": {"Zr–N": 2.052}, "bond_order": 1.01, "relaxed_force_constant_N_per_m": 269, "ligand's_intrinsic_charge_e": -0.33}, {"ligand": "NiPr2", "count": 3, "distances_Å": {"Zr–N": 2.064}, "bond_order": 0.94, "relaxed_force_constant_N_per_m": 261, "ligand's_intrinsic_charge_e": -0.34}], "angles_degrees": {"N–Zr–N": [103, 107, 108, 111, 112, 115]}, "centre's_charge_e": {"intrinsic": 1.33, "Bader": 2.39}, "dipole_moment_D": 0.5, "highest_filled_level_eV": -5.45, "orbital_gap_eV": 5.2, "zero_point_energy_kJ_per_mol": 1820.6, "entropy_at_298_K_J_per_mol_K": 896, "strongest_harmonic_infrared_bands_[cm⁻¹,km/mol]": [[1215, 189], [3042, 137], [3051, 186], [3115, 203], [3123, 229]], "atoms_Å": "Zr 0.000 0.000 0.000; C 3.963 0.892 1.120; C 3.053 1.303 -0.031; C 3.379 2.718 -0.493; N 1.655 1.169 0.325; H 3.735 -0.123 1.448; H 3.815 1.560 1.974; H 5.017 0.938 0.835; H 3.245 0.624 -0.869; H 4.426 2.808 -0.792; H 2.750 3.009 -1.335; H 3.201 3.428 0.320; H 1.447 1.831 1.071; C -2.303 -0.661 -3.088; C -2.320 0.144 -1.792; C -3.559 1.036 -1.742; N -1.082 0.867 -1.529; C -0.755 1.931 -2.469; C 0.528 1.629 -3.235; C -0.658 3.280 -1.769; H -3.249 -1.188 -3.233; H -2.153 -0.009 -3.951; H -1.500 -1.397 -3.069; H -2.432 -0.589 -0.974; H -3.564 1.744 -2.573; H -4.469 0.436 -1.818; H -3.600 1.605 -0.814; H -1.561 2.004 -3.209; H 0.749 2.413 -3.964; H 1.372 1.569 -2.543; H 0.450 0.678 -3.763; H 0.125 3.247 -1.007; H -1.599 3.531 -1.278; H -0.414 4.077 -2.476; C 0.479 0.487 3.758; C -0.168 -0.512 2.802; C -0.883 -1.612 3.583; N -1.011 0.121 1.789; C -2.206 0.781 2.293; C -3.476 0.023 1.920; C -2.264 2.228 1.825; H -0.275 1.016 4.344; H 1.145 -0.021 4.459; H 1.064 1.225 3.209; H 0.661 -1.003 2.260; H -1.677 -1.192 4.204; H -0.188 -2.132 4.245; H -1.333 -2.343 2.911; H -2.158 0.800 3.388; H -3.599 -0.013 0.837; H -4.361 0.505 2.343; H -3.435 -1.003 2.287; H -2.230 2.276 0.735; H -1.406 2.786 2.207; H -3.177 2.723 2.164; C -1.434 -3.316 -0.158; C 0.082 -3.274 -0.287; C 0.735 -3.859 0.964; N 0.513 -1.920 -0.577; C 1.612 -1.749 -1.516; C 2.956 -2.271 -1.013; C 1.336 -2.279 -2.920; H -1.767 -2.627 0.626; H -1.784 -4.316 0.106; H -1.910 -3.018 -1.093; H 0.352 -3.923 -1.130; H 0.418 -4.894 1.120; H 1.821 -3.844 0.893; H 0.449 -3.285 1.846; H 1.741 -0.654 -1.641; H 3.166 -1.899 -0.011; H 3.766 -1.961 -1.677; H 2.956 -3.363 -0.982; H 2.163 -2.031 -3.590; H 0.426 -1.846 -3.329; H 1.232 -3.366 -2.922"}}, {"species": "propene", "name": "propene", "formula": "C3H6", "smiles": "C=CC", "spin": "singlet"}], "run_times": ["search over shapes, conformers and spins, with the learned potential OrbMol-v2, 3 runs (9 to 85 atoms): 18 to 4,351 s each on 4 vCPUs (AMD EPYC).", "PBE0-D3(BJ) relaxations and vibrations, in the DFT code, 2 runs (76 to 85 atoms): 95 to 119 s each on one H200.", "single points in four functionals, with PBE0's charges and bond orders, in the DFT code, 3 runs (76 to 85 atoms): 51 to 71 s each on one H200.", "PBE0-D3(BJ) relaxations and vibrations, in the DFT code (9 atoms): 12 s on 4 vCPUs (AMD EPYC).", "single points in four functionals, with PBE0's charges and bond orders, in the DFT code (9 atoms): 27 s on 4 vCPUs (AMD EPYC).", "PBE0 single points without and with spin–orbit coupling, in the DFT code, 3 runs (76 to 85 atoms): 51 to 164 s each on 32 vCPUs (AMD EPYC, Intel Xeon).", "PBE0 single points without and with spin–orbit coupling, in the DFT code (9 atoms): 4 s on 4 vCPUs (AMD EPYC).", "search for the saddle point, with the learned potential OrbMol-v2 (85 atoms): 8,643 s on 4 vCPUs (AMD EPYC).", "PBE0-D3(BJ) saddle search and vibrations, in the DFT code (85 atoms): 86 s on one H200."]}